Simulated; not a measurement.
{"series": "dissociative adsorption, as the site changes (reaction: Ga(CH₃)₃(g) → Ga(CH₃)₂* + CH₃*; crystal: Si; face: (001)-2×1 with rebonded SB steps; cover of the other sites: H)", "what_changes": "the site", "about": "These values are gathered from the members' own records, and the series may have further members that aren't given here. A pair of members is compared in the methods that have both. The methods disagree on it if two put it in opposite orders, each by more than any stated margin, and it's otherwise too close to tell if one is within that margin. Signs are counted likewise. A percentage is null where the mean size is within the margin. Agreement between methods doesn't show that they're right.", "quantities": [{"quantity": "the reaction energy, in eV", "methods_and_checks": [{"for": ["at the two atoms of the upper terrace's last dimer (bare Si and bare Si)"], "about": "Plane-wave PAW DFT on slabs in the DFT code, with no zero-point terms. A learned potential proposed the structures, r²SCAN+rVV10 converged them, and any other method is a single point on those. This sort of step missed our check against measurements. Against 3 measured activation energies of hydrides' and HCl's sticking on Si(001) and Ge(001), with zero-point terms added and the lowest of our mechanisms for each, r²SCAN+rVV10 was off by 0.33 eV on average (98% of their mean size), and too low in each. On the same structures the error was 0.26 eV (77%) in HSE06-D3(BJ), 0.21 eV (62%) in rev-vdW-DF2, 0.19 eV (57%) in RPBE. An apparent activation energy of sticking is only a rough measure of the saddle's energy from the gas. RPBE has no dispersion term, so can put a state that dispersion binds, as it does a large adsorbed molecule, far too high. The methods' agreement is therefore also counted without it. A value “on a cluster” is a hybrid's on the slab, corrected to the named method on a cluster that is cut from it, and so isn't independent of that hybrid's."}, {"for": ["at two neighbouring rebonded atoms at a step's foot (bare Si and bare Si)"], "about": "Plane-wave PAW DFT on slabs in the DFT code, with no zero-point terms. A learned potential proposed the structures, r²SCAN+rVV10 converged them, and any other method is a single point on those. This sort of step missed our check against measurements. Against 3 measured activation energies of hydrides' and HCl's sticking on Si(001) and Ge(001), with zero-point terms added and the lowest of our mechanisms for each, r²SCAN+rVV10 was off by 0.33 eV on average (98% of their mean size), and too low in each. On the same structures the error was 0.26 eV (77%) in HSE06-D3(BJ), 0.21 eV (62%) in rev-vdW-DF2, 0.19 eV (57%) in RPBE. An apparent activation energy of sticking is only a rough measure of the saddle's energy from the gas. RPBE has no dispersion term, so can put a state that dispersion binds, as it does a large adsorbed molecule, far too high. The methods' agreement is therefore also counted without it."}], "members": [{"member": "at the two atoms of the upper terrace's last dimer (bare Si and bare Si)", "note": "Its own record lists a doubt. In one of its states a bare dimer is flat, and the methods disagree on what that costs.", "r²SCAN+rVV10": -2.76, "HSE06-D3(BJ)": -2.87, "rev-vdW-DF2": -2.59, "RPBE": -2.05, "ωB97M-V on a cluster": -2.87}, {"member": "at two neighbouring rebonded atoms at a step's foot (bare Si and bare Si)", "note": "Its own record lists a doubt.", "r²SCAN+rVV10": -3.01, "HSE06-D3(BJ)": -3.16, "rev-vdW-DF2": -2.98, "RPBE": -2.28, "ωB97M-V": -3.35}], "agreement": {"margin": 0.03, "all methods but RPBE and ωB97M-V on a cluster": {"on_each_member's_sign": {"agree": 2, "disagree": 0}, "on_each_pair's_order": {"agree": 1, "disagree": 0}}, "all methods": {"on_each_member's_sign": {"agree": 2, "disagree": 0}, "on_each_pair's_order": {"agree": 1, "disagree": 0}}, "HSE06-D3(BJ) against r²SCAN+rVV10": {"on_each_member's_sign": {"agree": 2, "disagree": 0}, "on_each_pair's_order": {"agree": 1, "disagree": 0}, "mean_difference": -0.13, "mean_absolute_difference_as_percent_of_the_mean_size": 4.5, "mean_absolute_difference_in_changes_between_members_as_percent_of_their_mean_size": 16.0}, "rev-vdW-DF2 against r²SCAN+rVV10": {"on_each_member's_sign": {"agree": 2, "disagree": 0}, "on_each_pair's_order": {"agree": 1, "disagree": 0}, "mean_difference": 0.1, "mean_absolute_difference_as_percent_of_the_mean_size": 3.5, "mean_absolute_difference_in_changes_between_members_as_percent_of_their_mean_size": 56.0}, "RPBE against r²SCAN+rVV10": {"on_each_member's_sign": {"agree": 2, "disagree": 0}, "on_each_pair's_order": {"agree": 1, "disagree": 0}, "mean_difference": 0.72, "mean_absolute_difference_as_percent_of_the_mean_size": 25.0, "mean_absolute_difference_in_changes_between_members_as_percent_of_their_mean_size": 8.0}}}]}